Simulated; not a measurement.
{"formula": "Sr5ZrTi4O15", "space_group": "Cmmm", "property": "electric field gradients and quadrupole couplings", "method": {"name": "r²SCAN", "program": "dft", "known_error": "In our tests on 74 crystals, 83 quadrupole couplings of various elements lay typically 10% from the measured ones, and within 25% four times in five, though small ones can be far off."}, "notes": ["The gradients are for atoms at rest. Vzz is the tensor's principal value of largest size. A coupling is the size of eQVzz/h, for the isotope's tabulated quadrupole moment Q (Stone, IAEA, INDC(NDS)-0833, 2021). A site's number counts its element's sites in the structure's order.", "The remaining notes are on the crystal's structure and ground state.", "The gap in r²SCAN is typically 20 to 30% too narrow, by our tests."], "caution": "Some of these results are doubtful; see the notes after them.", "values": {"sites": {"Sr1": {"Vzz_1e21_V_per_m2": 0.57, "asymmetry": 0.62, "isotope": "87Sr", "quadrupole_coupling_size_MHz": 4.18, "highest_NQR_line_MHz": 0.674}, "Sr2": {"Vzz_1e21_V_per_m2": -1.29, "asymmetry": 0.01, "isotope": "87Sr", "quadrupole_coupling_size_MHz": 9.55, "highest_NQR_line_MHz": 1.59}, "Sr3": {"Vzz_1e21_V_per_m2": 0.82, "asymmetry": 0.86, "isotope": "87Sr", "quadrupole_coupling_size_MHz": 6.03, "highest_NQR_line_MHz": 0.942}, "Zr": {"Vzz_1e21_V_per_m2": -10.7, "asymmetry": 0.18, "isotope": "91Zr", "quadrupole_coupling_size_MHz": 45.6, "highest_NQR_line_MHz": 13.6}, "Ti1": {"Vzz_1e21_V_per_m2": 2.03, "asymmetry": 0.14, "Vzz_axis": "along c (towards a neighbouring O)", "isotope": "49Ti", "quadrupole_coupling_size_MHz": 12.1, "highest_NQR_line_MHz": 2.59}, "Ti2": {"Vzz_1e21_V_per_m2": 1.73, "asymmetry": 0.28, "Vzz_axis": "along c (towards a neighbouring O)", "isotope": "49Ti", "quadrupole_coupling_size_MHz": 10.3, "highest_NQR_line_MHz": 2.19}, "O1": {"Vzz_1e21_V_per_m2": -3.96, "asymmetry": 0.13, "isotope": "17O", "quadrupole_coupling_size_MHz": 2.45, "highest_NQR_line_MHz": 0.734}, "O2": {"Vzz_1e21_V_per_m2": 1.45, "asymmetry": 0.31, "isotope": "17O", "quadrupole_coupling_size_MHz": 0.896, "highest_NQR_line_MHz": 0.264}, "O3": {"Vzz_1e21_V_per_m2": 2.15, "asymmetry": 0.06, "isotope": "17O", "quadrupole_coupling_size_MHz": 1.33, "highest_NQR_line_MHz": 0.4}, "O4": {"Vzz_1e21_V_per_m2": 2.23, "asymmetry": 0.06, "isotope": "17O", "quadrupole_coupling_size_MHz": 1.38, "highest_NQR_line_MHz": 0.414}, "O5": {"Vzz_1e21_V_per_m2": -0.42, "asymmetry": 0.02, "isotope": "17O", "quadrupole_coupling_size_MHz": 0.262, "highest_NQR_line_MHz": 0.078}, "O6": {"Vzz_1e21_V_per_m2": 1.4, "asymmetry": 0.16, "isotope": "17O", "quadrupole_coupling_size_MHz": 0.865, "highest_NQR_line_MHz": 0.258}}}, "structure": {"cell": {"a": 5.585, "b": 27.942, "c": 3.973}, "sites": [["Sr", "2a", 0, 0, 0], ["Sr", "4i", 0, 0.2008, 0], ["Sr", "4i", 0, 0.3952, 0], ["Zr", "2c", 0.5, 0, 0.5], ["Ti", "4j", 0, 0.1025, 0.5], ["Ti", "4j", 0, 0.2989, 0.5], ["O", "2b", 0.5, 0, 0], ["O", "4f", 0.25, 0.25, 0.5], ["O", "4i", 0, 0.104, 0], ["O", "4i", 0, 0.299, 0], ["O", "8q", 0.2395, 0.0528, 0.5], ["O", "8q", 0.247, 0.3484, 0.5]], "relaxed_in": "r²SCAN", "starting_structure": "a calculated one from the Materials Project"}, "ground_state": {"method": "r²SCAN", "program": "dft", "energy_above_hull_meV_per_atom": 22, "magnetic_order": "none"}, "notes_on_the_results": {"notes": ["Where the asymmetry is near 1, Vzz's sign and axis say little.", "The remaining notes are on the crystal's structure and ground state.", "Another structure of this formula, one from the Materials Project in space group R-3m, lies 7 meV per atom below the crystal."]}, "run_times": {"this_property": ["r²SCAN single point with electric field gradients (25 atoms, 120 k-points): 32 s on 4 vCPUs (AMD EPYC)."]}}